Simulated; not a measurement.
{"formula": "SrAu2Sn2", "space_group": "C2/m", "property": "relaxed structure and formation energy", "method": {"name": "r²SCAN", "program": "dft", "known_error": "On alloys and other crystals with few anions or none in our tests, it missed measured formation enthalpies by 0.05 eV per atom and volumes by 1.5% on average. Its competing phases and elements may have used any of our builds. Put on one zero, their energies agreed within 0.13 meV per atom in nine of ten, but about one magnetic run in fifty ended in another state."}, "notes": ["A learned potential took the relaxation's first steps, and DFT finished it. No distortion of lower symmetry was looked for, except any that an order of spins or orbitals brings, so the crystal may be unstable against one.", "The values with spin–orbit coupling rest on a further run, with no atom moved. All the others leave it out.", "The hull is built from a list of measured and predicted phases of these elements, in the same method. Most of those were relaxed by a learned potential and then loosely by DFT, which in a few left the potential's cell as it was.", "In our tests the cohesive energies of 22 transition metals missed by 0.4 eV per atom on average, and a compound carries its elements' errors in proportion.", "The states at the Fermi level are averaged over about 0.1 eV.", "The formation energy is relative to fcc Sr (ferromagnetic in r²SCAN, unlike the real metal; the moments lower that metal by about 8 meV per Sr atom), fcc Au and grey Sn.", "r²SCAN puts grey tin, the reference for Sn, about 0.1 eV per atom too far below white tin, the metal (against the real difference in Mehl et al., arXiv:2010.07168). So a metal's formation energy can be about 0.1 eV too high for each Sn atom, as our fit to measured intermetallics also finds, with a wide scatter. That changes its energy above the hull only where elemental Sn is a competing phase."], "structure": {"cell": {"a": 6.757, "b": 6.912, "c": 6.276, "beta": 119.43}, "sites": [["Sr", "2a", 0, 0, 0], ["Au", "4h", 0, 0.21, 0.5], ["Sn", "4i", 0.4021, 0, 0.7366]], "relaxed_in": "r²SCAN", "before_relaxation": {"source": "a calculated one from the Alexandria database", "space_group": "C2/m", "cell": {"a": 6.878, "b": 7.03, "c": 6.242, "beta": 119.44}, "sites": [["Sr", "2a", 0, 0, 0], ["Au", "4h", 0, 0.2084, 0.5], ["Sn", "4i", 0.402, 0, 0.7338]]}}, "values": {"formation_energy_eV_per_atom": -0.557, "energy_above_hull_meV_per_atom": 28, "cohesive_energy_eV_per_atom": 3.59, "band_gap_eV": 0.0, "states_at_fermi_level_per_eV_per_atom": 0.38, "unenhanced_sommerfeld_coefficient_mJ_per_K2_per_mol_of_atoms": 0.91, "density_g_per_cm3": 9.35, "volume_Å3_per_atom": 25.53, "magnetic_order": "none", "formation_energy_with_spin_orbit_eV_per_atom": -0.563, "band_gap_with_spin_orbit_eV": 0.0, "states_at_fermi_level_with_spin_orbit_per_eV_per_atom": 0.39, "dimensions_of_bonding": 3, "is_polar": false, "nearest_neighbours_Å": {"Au–Sn": 2.76, "Sr–Au": 3.46}, "neighbours": {"Sr": "8 Au (4 at 3.46 and 4 at 3.85 Å) and 8 Sn (2 at 3.53, 4 at 3.75 and 2 at 3.81 Å) [2 more Sn at 4.05 Å]", "Au": "4 Sn (2 at 2.76 and 2 at 2.78 Å), 1 Au at 2.90 Å and 4 Sr (2 at 3.46 and 2 at 3.85 Å) [2 more Au at 3.42 Å]", "Sn": "4 Au (2 at 2.76 and 2 at 2.78 Å), 1 Sn at 2.89 Å and 4 Sr (1 at 3.53, 2 at 3.75 and 1 at 3.81 Å) [1 more Sn at 3.80 Å]"}, "lowest_mixture_of_other_formulas": [{"formula": "Sr4Au7Sn9", "space_group": "P-4m2", "share_of_atoms": 0.571, "formation_energy_eV_per_atom": -0.542, "structure_is_from": "the Materials Project"}, {"formula": "SrAu3Sn2", "space_group": "C2/m", "share_of_atoms": 0.343, "formation_energy_eV_per_atom": -0.511, "structure_is_by_analogy": true}, {"formula": "SrAuSn", "space_group": "Pnma", "share_of_atoms": 0.086, "formation_energy_eV_per_atom": -0.815, "structure_is_from": "the Materials Project"}], "energy_above_that_mixture_meV_per_atom": -2}, "notes_on_the_results": {"notes": ["The crystal lies 28 meV per atom above another structure of this formula, one from the Materials Project in space group P4/nmm. That structure has a formation energy of −0.585 eV per atom and 25.3 Å³ per atom, and is listed with 10 atoms in its primitive cell. On its own mesh of k-points, that structure's gap is zero in r²SCAN. The Materials Project or the COD lists a sample in that space group.", "No lower state came from starting with parallel spins."]}, "run_times": {"relaxation_and_ground_state": ["The learned potential PET-MAD, first guess at the structure, which DFT may not use (5 atoms): 12 s on 4 vCPUs (AMD EPYC).", "r²SCAN single point, 5 runs (5 atoms): from 16 s (75 k-points, spin-polarised) to 42 s (800 k-points) on 4 vCPUs (Intel Xeon), summing to 2.1 min.", "r²SCAN relaxation, 2 runs (5 atoms, 5 steps): 12 s (800 k-points) and 16 s (288 k-points) on 16 vCPUs (Intel Xeon).", "r²SCAN single point with band energies (5 atoms, 360 k-points, bands at 468 k-points): 20 s on 16 vCPUs (Intel Xeon).", "r²SCAN single point with density of states (5 atoms, 147 k-points, 1,176-point k-mesh for the density of states): 21 s on 4 vCPUs (Intel Xeon).", "r²SCAN+SOC single point with density of states (5 atoms, 147 k-points, 1,176-point k-mesh for the density of states): 24 s on 16 vCPUs (Intel Xeon).", "Together these used 30 vCPU-minutes."]}}